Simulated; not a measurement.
{"formula": "Ta2NbRh", "space_group": "P4_2/mmc", "property": "relaxed structure and formation energy", "method": {"name": "r²SCAN", "program": "dft", "known_error": "On alloys and other crystals with few anions or none in our tests, it missed measured formation enthalpies by 0.05 eV per atom and volumes by 1.5% on average. Its competing phases and elements may have used any of our builds. Put on one zero, their energies agreed within 0.13 meV per atom in nine of ten, but about one magnetic run in fifty ended in another state."}, "notes": ["A learned potential took the relaxation's first steps, and DFT finished it. No distortion of lower symmetry was looked for, except any that an order of spins or orbitals brings, so the crystal may be unstable against one.", "The values with spin–orbit coupling rest on a further run, with no atom moved. All the others leave it out.", "The hull is built from a list of measured and predicted phases of these elements, in the same method. Most of those were relaxed by a learned potential and then loosely by DFT, which in a few left the potential's cell as it was.", "In our tests the cohesive energies of 22 transition metals missed by 0.4 eV per atom on average, and a compound carries its elements' errors in proportion.", "The states at the Fermi level are averaged over about 0.1 eV.", "The formation energy is relative to bcc Ta, bcc Nb and fcc Rh."], "values": {"formation_energy_eV_per_atom": -0.35, "energy_above_hull_meV_per_atom": 0, "cohesive_energy_eV_per_atom": 7.3, "band_gap_eV": 0.0, "states_at_fermi_level_per_eV_per_atom": 0.44, "unenhanced_sommerfeld_coefficient_mJ_per_K2_per_mol_of_atoms": 1.03, "density_g_per_cm3": 13.63, "volume_Å3_per_atom": 16.99, "magnetic_order": "none", "formation_energy_with_spin_orbit_eV_per_atom": -0.352, "band_gap_with_spin_orbit_eV": 0.0, "states_at_fermi_level_with_spin_orbit_per_eV_per_atom": 0.45, "dimensions_of_bonding": 3, "is_polar": false, "nearest_neighbours_Å": {"Nb–Nb": 2.55, "Ta–Ta": 2.57, "Ta–Rh": 2.86}, "neighbours": {"Ta": "6 Ta (1 at 2.57, 1 at 2.59 and 4 at 3.13 Å), 4 Rh (2 at 2.86 and 2 at 2.88 Å) and 4 Nb at 3.16 Å", "Nb": "2 Nb at 2.55 Å (180° apart), 4 Rh at 2.88 Å and 8 Ta at 3.16 Å", "Rh": "8 Ta (4 at 2.86 and 4 at 2.88 Å) and 4 Nb at 2.88 Å [icosahedron]"}, "lowest_mixture_of_other_formulas": [{"formula": "Ta3Nb3Rh2", "space_group": "Pmm2", "share_of_atoms": 0.5, "formation_energy_eV_per_atom": -0.342, "structure_is_from": "OQMD"}, {"formula": "Ta5NbRh2", "space_group": "P-4m2", "share_of_atoms": 0.5, "formation_energy_eV_per_atom": -0.357, "structure_is_from": "OQMD"}], "energy_above_that_mixture_meV_per_atom": -1}, "structure": {"cell": {"a": 5.161, "c": 5.103}, "sites": [["Ta", "4j", 0.2492, 0, 0], ["Nb", "2f", 0.5, 0.5, 0.25], ["Rh", "2c", 0, 0.5, 0]], "relaxed_in": "r²SCAN", "before_relaxation": {"source": "a calculated one from the Open Quantum Materials Database", "space_group": "P4_2/mmc", "cell": {"a": 5.175, "c": 5.143}, "sites": [["Ta", "4j", 0.2493, 0, 0], ["Nb", "2f", 0.5, 0.5, 0.25], ["Rh", "2c", 0, 0.5, 0]]}}, "notes_on_the_results": {"notes": ["Another structure of this formula, one from OQMD in space group Ama2, lies 1 meV per atom above the crystal, which counts as a tie, and has nearly the same volume.", "No lower state came from starting with parallel or opposed spins."]}, "run_times": {"relaxation_and_ground_state": ["The learned potential PET-MAD, first guess at the structure, which DFT may not use (8 atoms): 12 s on 4 vCPUs (AMD EPYC).", "r²SCAN single point, 10 runs: from 6 s (8 atoms, 256 k-points, light settings) to 35 s (16 atoms, 128 k-points, spin-polarised, light settings) on 4 vCPUs (AMD EPYC), summing to 2.6 min.", "r²SCAN single point (16 atoms, 128 k-points, spin-polarised, light settings): 14 s on 16 vCPUs (AMD EPYC).", "r²SCAN relaxation (8 atoms, 250 k-points, 5 steps): 16 s on 4 vCPUs (AMD EPYC).", "r²SCAN single point with band energies (8 atoms, 320 k-points, bands at 168 k-points): 18 s on 4 vCPUs (AMD EPYC).", "r²SCAN single point with density of states (8 atoms, 128 k-points, 1,024-point k-mesh for the density of states): 14 s on 4 vCPUs (AMD EPYC).", "r²SCAN+SOC single point with density of states (8 atoms, 128 k-points, 1,024-point k-mesh for the density of states): 12 s on 16 vCPUs (AMD EPYC).", "Together these used 21 vCPU-minutes."]}}